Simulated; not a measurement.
{"molecule": "ZnCl(OSiH3)", "what": "The cross section and rate for the ionisation of chloro(siloxo)zinc by electrons, with its polarisability, in the gas", "formula": "H3ClOSiZn", "ligands": {"OSiH3": "siloxo"}, "about": "Each species is calculated as one molecule in vacuum, in its lowest form found. Molecules are chosen to fill series, and some have never been made.", "series": ["The ions of MCl(OSiH3), in the gas", "The ions of Zn(OSiH3)X, in the gas", "The ions of ZnClX, in the gas"], "method": {"structure": "The lowest form found of the neutral, a singlet, from starts that the learned potential OrbMol-v2 proposed. It was relaxed in ωB97X-D3(BJ), in PySCF.", "cross_section": "The binary-encounter-Bethe (BEB) model of Kim and Rudd (Phys. Rev. A 50, 3954), a formula with no fitted constant, on the binding and kinetic energies of Hartree–Fock orbitals from PySCF 2.15.1. Those are in def2-TZVP. The level with the largest share (92%) of the orbital that ωB97X-D3(BJ)'s ion lacks is moved to ωB97M-V's vertical ionisation energy, as is any that lies above that, and the others keep Hartree–Fock's energies, which are often too deep. The rates depend strongly on those levels, so they're rougher than the peak. It's the total over all the ions that a collision gives, but leaves out excitation followed by autoionisation. Orbitals of like energies are listed together. Atoms beyond Ne have that basis uncontracted, and SBKJC core potentials, after Huo and Kim (Chem. Phys. Lett. 319, 576). Ionisation from those cores is left out.", "on_G₀W₀'s_levels": "The same sum, on ωB97X-D3(BJ)'s orbitals in that basis, with their binding energies from PySCF's G₀W₀ (density-fitted, by analytic continuation), and with no level moved. Each estimates a band of the photoelectron spectrum, without spin–orbit coupling, though beyond about 20 eV a real band often breaks up into satellites. Levels that DFT puts deeper than 40 eV only keep DFT's energies, and are marked so. A level's make-up is Löwdin's, in the free atoms' orbitals.", "dipole_and_polarisability": "ωB97M-V without its VV10 term, in PySCF, with all electrons in x2c-TZVPPall and diffuse functions. The polarisability is the electronic part alone, from the dipole in small static fields."}, "checks_against_measurements": ["On 13 measured peak cross sections of main-group molecules (etchants, CO2 and halides of Si, Ga, Ge and Sn), BEB on Hartree–Fock's levels is off by a mean of 1.54 Å² (20.6%), and it misses the limits that were set beforehand (20% in values, 50% in their differences, and 85% of those with the right sign). Its mean signed error is -9.8%, and its largest is 3.71 Å². Its differences between related molecules are 38% off, and 10 of the 11 that are clearly not zero have the right sign. On those 13, BEB on G₀W₀'s levels is off by 22.7%, and misses the limits too. On 7 more (alcohols, oxides of nitrogen and C2H2), which are too few to judge, the two are off by 12.5% and 20.6%, or 16.1% and 19.5% with a rough value for SiMe4.", "The rates, and the cross sections away from the peak, aren't checked.", "On 240 measured photoelectron bands up to 20 eV, of 50 small closed-shell molecules with no metal (matched in order), G₀W₀ is off by a mean of 0.24 eV (1.6%) and at most 1.0 eV, which passes the limit of 3% that was set beforehand. On 58 measured first bands of closed shells, many with heavy atoms, G₀W₀ is off by a mean of 0.15 eV (1.3%) and at most 0.5 eV, which passes the limit of 3% that was set beforehand. Radicals' aren't checked.", "On 16 measured polarisabilities (of hydrides, halides, three metallocenes and OsO4), ωB97M-V is off by a mean of 0.31 Å³ (3.6%), which passes the limit of 6% that was set beforehand, as do its trends. It had no case like this one, so this counts as unchecked."], "vertical_ionisation_energy_eV": {"ωB97M-V": 10.89, "PBE0-D3(BJ)": 10.5, "r²SCAN-D4": 10.2, "B2GP-PLYP-D3(BJ)": 11.09, "CCSD(T)": 11.08}, "Hartree–Fock_orbitals_[binding_eV,kinetic_eV,electrons]": [[12.1, 34.0, 4, "moved to the ionisation energy"], [12.6, 24.8, 4], [13.9, 28.3, 2], [14.7, 43.5, 4], [15.6, 53.2, 2], [19.2, 43.3, 2], [23.1, 256.9, 2], [23.3, 297.7, 8], [29.2, 21.3, 2], [35.1, 74.1, 2], [107.8, 151.1, 6], [160.0, 79.1, 2], [558.9, 794.4, 2]], "BEB_cross_section_Å²": {"12 eV": 0.231, "15 eV": 1.38, "20 eV": 3.9, "30 eV": 7.35, "50 eV": 10.2, "70 eV": 10.9, "100 eV": 10.8, "200 eV": 8.82, "500 eV": 5.45, "1000 eV": 3.41}, "its_peak": {"eV": 77, "Å²": 11.0}, "BEB_rate_coefficient_for_Maxwellian_electrons_m³_per_s": {"kT = 2 eV": {"value": 2e-16, "with_the_methods'_highest_and_lowest_ionisation_energies": [1.8e-16, 2.7e-16]}, "kT = 3 eV": {"value": 1.9e-15, "with_the_methods'_highest_and_lowest_ionisation_energies": [1.8e-15, 2.3e-15]}, "kT = 5 eV": {"value": 1.3e-14, "with_the_methods'_highest_and_lowest_ionisation_energies": [1.3e-14, 1.5e-14]}, "kT = 10 eV": {"value": 7.3e-14, "with_the_methods'_highest_and_lowest_ionisation_energies": [7.2e-14, 7.8e-14]}}, "on_G₀W₀'s_levels": {"G₀W₀_levels_[binding_eV,kinetic_eV,electrons,make-up]": [[11.3, 44.0, 4, "43% O 2p, 37% H 1s"], [12.1, 28.0, 4, "89% Cl 3p"], [13.5, 31.3, 2, "71% Cl 3p"], [13.5, 38.6, 2, "46% O 2p, 27% Si 3p"], [13.5, 42.8, 2, "47% O 2p, 21% Si 3p"], [14.5, 74.0, 2, "48% O 2p"], [17.5, 107.5, 2, "30% Zn 3d, 28% H 1s"], [18.7, 297.0, 8, "98% Zn 3d"], [19.2, 165.0, 2, "52% Zn 3d, 24% O 2p"], [25.0, 18.6, 2, "92% Cl 3s"], [29.9, 74.5, 2, "79% O 2s"], [92.0, 150.4, 6, "100% Zn 3p", "DFT's"], [139.3, 78.7, 2, "99% Zn 3s", "DFT's"], [522.8, 793.9, 2, "100% O 1s", "DFT's"]], "BEB_cross_section_Å²": {"12 eV": 0.102, "15 eV": 1.41, "20 eV": 3.96, "30 eV": 7.57, "50 eV": 10.6, "70 eV": 11.4, "100 eV": 11.3, "200 eV": 9.44, "500 eV": 5.92, "1000 eV": 3.73}, "its_peak": {"eV": 80, "Å²": 11.5}, "BEB_rate_coefficient_for_Maxwellian_electrons_m³_per_s": {"kT = 2 eV": 1.8e-16, "kT = 3 eV": 1.8e-15, "kT = 5 eV": 1.4e-14, "kT = 10 eV": 7.5e-14}, "agreement": "Its first level, at 11.27 eV, is 3% above ωB97M-V's vertical ionisation energy. Its peak is 5% above that on Hartree–Fock's levels, and its rate at kT = 3 eV is 2% below theirs."}, "in_ωB97M-V": {"dipole_moment_D": 0.18, "mean_polarisability_Å³": 9.78}, "atoms_in_ωB97X-D3(BJ)_Å": "Zn 0.000 0.000 0.000; Cl 1.249 -1.429 -0.849; Si -1.798 1.675 2.035; O -1.057 1.241 0.652; H -0.809 1.930 3.118; H -2.723 0.610 2.508; H -2.578 2.915 1.801", "run_times": ["ωB97X-D3(BJ) relaxations of a neutral species, with its vibrations, and its single points in four functionals and with spin–orbit coupling, and its ions at that structure, its Hartree–Fock orbitals and its dipole in small fields, in PySCF (7 atoms): 285 s on 4 vCPUs (AMD EPYC).", "ωB97X-D3(BJ) single points of a neutral and its cation, with the neutral's Hartree–Fock orbitals and G0W0 levels, in PySCF (7 atoms): 58 s on 4 vCPUs (Intel Xeon)."]}